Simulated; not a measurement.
{"formula": "Ba5Ge2As", "space_group": "I4/mcm", "property": "a calculation that gave no result", "of": {"calculation": "magnetocrystalline anisotropy", "settings": {"functional": "r2SCAN", "self-consistent": false}}, "method": {"name": "magnetocrystalline anisotropy, for the crystal as relaxed in r²SCAN", "program": "dft"}, "notes": ["The remaining notes are on the crystal's structure and ground state.", "r²SCAN can give a metal moments that are too large, or that the real one lacks, and can choose the wrong order."], "caution": "The crystal's structure or ground state is in some doubt; see the notes after the results.", "structure": {"cell": {"a": 8.668, "c": 15.87}, "sites": [["Ba", "4c", 0, 0, 0], ["Ba", "16l", 0.176, 0.676, 0.1445], ["Ge", "8h", 0.3917, 0.8917, 0], ["As", "4a", 0, 0, 0.25]], "relaxed_in": "r²SCAN", "starting_structure": "a calculated one from the Alexandria database"}, "ground_state": {"method": "r²SCAN", "program": "dft", "energy_above_hull_meV_per_atom": 36, "magnetic_order": "ferromagnetic", "kind_of_order_is_decided_in_this_method": false}, "notes_on_the_results": {"notes": ["The anisotropy is not settled, since in r²SCAN the moments shrink to 0.06 μB or less, from 0.06 in the ground state.", "The remaining notes are on the crystal's structure and ground state.", "The magnetic order is undecided, since a rougher run with opposed spins, which are slight within the atomic spheres, ended near or below parallel spins and wasn't followed up."]}, "run_times": {"this_calculation": ["r²SCAN single point with force-theorem magnetic anisotropy, stopped by an error (16 atoms, 3×3×3 k-mesh, spin-polarised): 25 s on 16 vCPUs (AMD EPYC).", "r²SCAN single point (16 atoms, 3×3×3 k-mesh, spin-polarised): 35 s on 4 vCPUs (Intel Xeon).", "Together these used 9.0 vCPU-minutes."]}}